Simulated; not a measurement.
{"film": "amorphous InGaZnO₄ of low density (4.75 g/cm³)", "defect": "an added H₂ molecule", "series": "H₂ molecules in amorphous InGaZnO₄ of low density (4.75 g/cm³), from site to site", "method": "Plane-wave PAW DFT in our DFT code, at the one k-point (¼, ¼, ¼) and at the film's own fixed lattice. r²SCAN found the structures, with the middle of a smooth cutoff at 330 eV in the searches and then at 540 eV. HSE06, DD-PBE0 and HISS are single points at those structures, at 510 eV. DD-PBE0 has 1/ε∞ = 0.337 of exact exchange, by the film's calculated ε∞, and HISS is a double range-separated hybrid. An even number of electrons was relaxed without spin, and then tested for a lower magnetic state in r²SCAN, but in the hybrids only at saddles with a narrow gap. \"HSE06, relaxed\" is no single point, but has each structure converged again in HSE06. At each charge DFT relaxed starting structures about the site, and for a full shell that stayed there a learned potential proposed more. The lowest form at the site was taken, which needn't be the lowest in the cell. Where hops were searched, it then settled, step by step, into any lower minimum that it reaches with its electrons kept, either over less than 0.2 eV or, if that minimum is no hop away, by a way no higher than its lowest hop. Values are for the settled form unless they say otherwise. Only intact H₂ was searched, and a split pair may lie lower. Its turning is treated as a harmonic vibration, which is crude in a wide void. A formation energy has the Fermi level at the conduction edge, counts O from ½O₂ and H from ½H₂ at rest, and has Kumagai and Oba's correction for a charge's images. A level (q/q′) is the Fermi level at which those charges tie. Levels are counted from the same method's conduction edge in the perfect cell, with its atoms at rest, so a negative one is in the gap and a positive one in the band. That edge is at Γ, from a 2×2×2 mesh. Electrons that spread over more than a quarter of the atoms are the band's, and give no value. Atoms' shares and charges, lengths and harmonic wavenumbers are r²SCAN's. A free energy adds the ideal gas and three modes for each atom that comes or goes, and no other change in the film's vibrations or edges. To see whether the glass itself had relaxed, each full shell's form was undone, with any missing O put back in the best of up to 25 holes. A form one hop away wasn't, and may include such a gain. It's the end of one of the lowest few hops, and others may end lower. In, Ga and Zn count as bonded to O within 2.65, 2.35 and 2.5 Å, and to H within 2.45, 2.2 and 2.25. A bond to O is broken or made if it passes that by 0.15 Å on both sides. Coordinates are in Å from the O, the vacant site, the H or the middle of two H.", "film's_making": "The film is modelled by 8 cubic, periodic and stoichiometric cells of 168 atoms, with no surface and no hydrogen of their own. A learned potential cooled each from a melt, at 10 K/ps from 1,900 to 700 K, in a swollen box that it then released, which left it less dense, with wider voids. r²SCAN relaxed the cells to zero pressure, though a cube keeps a shear stress of about 1 GPa, and aged them: it put a vacancy (neutral, and +2) or a proton at each O, or a hydride beside each metal atom, relaxed, undid that and relaxed again, and kept any form that was over 0.04 eV lower with no O–O or metal–metal bond. A wider search can still find lower ones. A sputtered or ALD film isn't made so, and its structure may differ.", "known_errors": "At 34 sites r²SCAN's search was repeated with twice the effort and another seed. Of their 60 forms, 49 kept their energy within 0.05 eV. Seven came out lower, by up to 0.4 eV (about 30% of r²SCAN's gap), and four higher, by up to 0.75. Forms in five compositions were relaxed again in cells eight times as large, in r²SCAN at the lower cutoff and with no new search. Some bare vacancies then gave their electrons to the band, and fell by 0.4 to 1.5 eV (30% of r²SCAN's gap or more), so the small cell can hold forms that a film wouldn't. They were all three neutral ones whose filled level lay within 0.3 eV of the conduction edge, three of 13 from there to 0.7, and seven of nine at +1 within 0.6, but none of 13 deeper forms. With electrons kept at the defect, 39 levels moved by 0.05 eV (root mean square; 4% of that gap), and 81 formation energies by 0.06, but 20 others, in which more than five atoms move over 0.5 Å, by 0.18 (15%). At the same structures, 16 r²SCAN levels differed in VASP by 0.04 eV, and 40 formation energies by 0.07 (root mean squares; 3 and 5% of the gap). From each method's conduction edge, 29 levels lay on average 0.57 eV higher in r²SCAN than in the RPA with G₀W₀'s edge, and 0.40 higher in HSE06 (19 and 14% of G₀W₀'s gap). DD-PBE0's and HISS's differed from the RPA's by 2 and 5% of it (root mean squares), though their gaps are 17% wider.", "lab_check": "We found no measured energy of H₂ in such a film, so that is unchecked. In crystalline ZnO, r²SCAN's harmonic H–H stretch was 1.4% under the one that measured lines imply.", "cell": {"atoms": "In24 Ga24 Zn24 O96", "side_Å": 13.74, "film's_density_g/cm³": 4.75}, "site": "cell 7, site 146, an O that was chosen beside its cell's widest void", "cell's_gap_eV": {"r²SCAN": 1.6, "HSE06": 2.69, "DD-PBE0": 4.22, "HISS": 3.55, "HSE06, relaxed": 2.76}, "charges": [{"charge": "0", "starting_structures": "33, of which 4 went to another place or bonding", "hydrogen_is": "H₂", "hydrogen": [{"nearest_O_Å": 2.889, "other_H_Å": 0.751, "Bader_charge_e": 0.0}, {"nearest_O_Å": 2.838, "other_H_Å": 0.751, "Bader_charge_e": 0.03}], "from_the_chosen_site_Å": 3.42, "film's_change": {"furthest_move": "Zn by 0.09 Å"}, "atoms_within_3.5_Å_xyz": "H 0.04 0.17 0.33; H -0.04 -0.17 -0.33; Zn 2.13 -0.62 0.08; O 1.95 -1.60 -1.76; O 2.60 0.54 1.62; O 2.26 -2.36 0.90; O 3.29 0.67 -0.87", "H's_wavenumbers_cm⁻¹": [4284, 561, 299, 209, 154, 107], "formation_energy_eV": {"r²SCAN": -0.11, "HSE06": -0.07, "DD-PBE0": -0.07, "HISS": -0.09, "HSE06, relaxed": -0.07}, "to_add_for_a_free_energy_eV": {"for its H, against 0.05 bar of H₂": {"100 °C": 0.49, "250 °C": 0.66, "400 °C": 0.83}}}], "note_on_the_runs": "A run of rough relaxations has up to four, with the time of all and the steps of the longest.", "run_times": ["rough r²SCAN relaxations of a search, in our DFT code, 10 runs (168 to 170 atoms): 60 to 813 s each on 8 vCPUs (AMD EPYC, Intel Xeon).", "relaxations with a learned potential, and not DFT (170 atoms): 5 s on one shared H100.", "r²SCAN relaxation and single point, in our DFT code (170 atoms): 910 s on 8 vCPUs (Intel Xeon).", "single points in HSE06, DD-PBE0, HISS, with the search for lower states, in our DFT code (170 atoms): 1,490 s on 16 vCPUs (AMD EPYC 9755).", "HSE06 relaxation and single point, in our DFT code (170 atoms): 32 s on one H100.", "r²SCAN force constants by finite differences, in our DFT code (170 atoms): 649 s on 8 vCPUs (AMD EPYC 9755).", "the molecule H₂ in each method, in our DFT code (2 atoms): 55 s on one H200.", "rough r²SCAN relaxations of a search, in our DFT code (168 atoms): 10 s on one H200.", "r²SCAN relaxation and single point, in our DFT code (168 atoms): 15 s on one H100.", "single points in HSE06, DD-PBE0, HISS, with the search for lower states, in our DFT code (168 atoms): 43 s on one H200.", "HSE06 relaxation and single point, in our DFT code (168 atoms): 26 s on one H200.", "single points in r²SCAN, HSE06, DD-PBE0, HISS, with the search for lower states, in our DFT code (168 atoms): 132 s on one H200.", "single points in HSE06, with the search for lower states, in our DFT code (168 atoms): 40 s on one H200."]}